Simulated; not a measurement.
{"formula": "Au3InGaSb", "space_group": "P2_1/m", "property": "Bader charges", "method": {"name": "r²SCAN, with Bader's analysis of the density", "program": "our DFT code", "known_error": "In our tests on over 100 crystals, our DFT code's and VASP's mean charges of an element differed by 0.01 e in the median, and by about 0.3 e at most, in perchlorates, where our DFT code's match a calculation with all the electrons."}, "notes": ["A Bader charge is not an oxidation state: in a salt it's usually smaller, and in an alloy it also counts how the atoms share the space.", "Our own script averages the atoms' charges, and gives any maximum of the density on a bond between two like atoms of a non-metal or metalloid to those atoms.", "Electrons between the atoms, as in an electride, count as an atom's unless the density has a maximum there.", "The values leave out spin–orbit coupling."], "values": {"mean_charges_e": {"Au": -0.66, "In": 0.78, "Ga": 0.7, "Sb": 0.48}, "mean_basin_volumes_Å3": {"Au": 22.7, "In": 18.8, "Ga": 14.2, "Sb": 22.6}}, "structure": {"cell": {"a": 7.828, "b": 3.892, "c": 8.144, "beta": 94.62}, "sites": [["Au", "2e", 0.1006, 0.25, 0.2071], ["Au", "2e", 0.3824, 0.25, 0.9306], ["Au", "2e", 0.7361, 0.25, 0.5519], ["In", "2e", 0.4714, 0.25, 0.297], ["Ga", "2e", 0.8287, 0.25, 0.9965], ["Sb", "2e", 0.1368, 0.25, 0.6634]], "relaxed_in": "r²SCAN", "starting_structure": "a calculated one from the Alexandria database"}, "ground_state": {"method": "r²SCAN", "program": "our DFT code", "energy_above_hull_meV_per_atom": 57, "magnetic_order": "none"}, "run_times": {"this_property": ["Our DFT code, r²SCAN single point with Bader charges (12 atoms, 378 k-points): 20 s on 16 vCPUs (AMD EPYC)."]}}